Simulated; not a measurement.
{"formula": "Fe(NH3)2C2O4", "space_group": "C2/c", "property": "electronic permittivity and Born charges", "method": {"name": "HSE06 perturbation theory, with the ions held, on the structure from r²SCAN+U+rVV10 (U = 2.5 eV on Fe), in its magnetic order", "program": "dft", "known_error": "In our tests of HSE06 on 15 magnetic insulators, beside four in which it gave no value or didn't finish, the electronic permittivity was typically 6% from the measured one, and no crystal's mean error was much over 10%, except in two compounds of Eu, whose values were 20 and 51% too high, but no tested crystal was molecular or hydrogen-bonded or was made of layers or chains."}, "notes": ["The indices and the reflectance, at normal incidence, hold well below the gap and above the vibrations, and the polarisability is by Clausius and Mossotti's relation. A single permittivity is a mean over directions, and the single index and the reflectance follow from the mean electronic permittivity. The principal indices are listed lowest first, and the birefringence is their spread.", "Tensors have x along a and y in the plane of a and b, and a Born tensor is that of the atom at its site's listed position, with a row for each direction of the field. An element's sites are numbered in the structure's order.", "The structure's stability wasn't tested in HSE06.", "The remaining notes are on the crystal's structure and ground state.", "In our tests on oxides, the gap in r²SCAN with a U missed measured ones by 0.5 eV on average, and was about as often too wide as too narrow.", "r²SCAN+U+rVV10 can choose the wrong magnetic order, or give one to a crystal that really has none."], "structure": {"cell": {"a": 13.175, "b": 6.731, "c": 8.809, "beta": 128.27}, "sites": [["Fe", "4e", 0, 0.2615, 0.25], ["C", "8f", 0.0587, 0.056, 0.5881], ["O", "8f", 0.095, 0.2095, 0.5518], ["O", "8f", 0.1094, -0.0134, 0.7527], ["N", "8f", 0.1504, 0.4624, 0.3243], ["H", "8f", 0.129, 0.4208, 0.7349], ["H", "8f", 0.2021, 0.4828, 0.9614], ["H", "8f", 0.2157, 0.3776, 0.327]], "relaxed_in": "r²SCAN+U+rVV10 (U = 2.5 eV on Fe)", "starting_structure": "a measured one from the Crystallography Open Database"}, "values": {"electronic_permittivity": 2.38, "refractive_index": 1.54, "principal_refractive_indices": [1.494, 1.534, 1.601], "birefringence": 0.106, "reflectance_below_the_gap": 0.046, "electronic_polarisability_Å3_per_formula_unit": 11.6, "electronic_permittivity_tensor": [[2.32, 0, -0.14], [0, 2.35, 0], [-0.14, 0, 2.48]], "born_charges_e": [{"site": "Fe", "mean": 2.12, "tensor": [[2.32, 0, -0.33], [0, 2.11, 0], [-0.42, 0, 1.93]]}, {"site": "C", "mean": 1.54, "tensor": [[1.08, 1.02, -0.45], [0.86, 1.67, -0.78], [-0.56, -0.85, 1.87]]}, {"site": "O1", "mean": -1.43, "tensor": [[-1.34, -0.72, 0.08], [-0.59, -1.71, -0.01], [0.5, 0.5, -1.23]]}, {"site": "O2", "mean": -1.34, "tensor": [[-0.93, -0.42, 0.51], [-0.31, -1.12, 0.77], [0.23, 0.45, -1.98]]}, {"site": "N", "mean": -0.82, "tensor": [[-0.9, -0.17, -0.09], [-0.25, -0.88, 0.12], [-0.11, 0.04, -0.69]]}, {"site": "H1", "mean": 0.35, "tensor": [[0.18, -0.09, -0.05], [-0.04, 0.5, 0.33], [0.01, 0.22, 0.36]]}, {"site": "H2", "mean": 0.32, "tensor": [[0.28, -0.03, 0.06], [-0.02, 0.2, -0.01], [0.03, 0.06, 0.47]]}, {"site": "H3", "mean": 0.33, "tensor": [[0.46, -0.15, 0.11], [0.07, 0.29, 0.05], [0.11, 0.04, 0.24]]}]}, "ground_state": {"method": "r²SCAN+U+rVV10", "program": "dft", "energy_above_hull_meV_per_atom": 54, "magnetic_order": "antiferromagnetic"}, "run_times": {"this_property": ["HSE06 single point (30 atoms, 18 k-points, spin-polarised): 5.0 min on 16 vCPUs (AMD EPYC).", "HSE06 DFPT permittivity and Born charges with their ground state (30 atoms, 18 k-points, further k-points of its own for the field's response, spin-polarised): 4.1 min on 32 vCPUs (AMD EPYC).", "Together these used 3.5 vCPU-hours."]}}